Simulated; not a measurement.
{"formula": "Hf3FeRu4", "space_group": "P4/mmm", "property": "plasma frequency and Fermi velocity", "method": {"name": "r²SCAN", "program": "The DFT code and BoltzTraP2 26.3.1", "known_error": "In our tests on 28 metals, its plasma frequencies missed the measured ones by 13% in the median and were mostly too high, most of all in the magnets Fe and FeSn, at 1.7 and 2.6 times the measured."}, "notes": ["BoltzTraP2 interpolated the bands from 1012 irreducible k-points. The sums over the Fermi surface are at 300 K, without spin–orbit coupling. The plasma frequency is Drude's, unscreened. All electrons are taken to have one mean free path λ, which isn't calculated. Correlations that make electrons heavier are left out.", "These are the figures of the magnetic order that is given, and can change much with that order.", "The remaining notes are on the crystal's structure and ground state.", "r²SCAN puts the magnetic metals Cr, Fe and Co too low in energy beside many of their compounds, so one that has been made can seem unstable, most of all where that element is among its competing phases.", "r²SCAN can give a metal moments that are too large, or that the real one lacks, and can choose the wrong order."], "caution": "The crystal's structure or ground state is in some doubt; see the notes after the results.", "structure": {"cell": {"a": 3.193, "c": 12.546}, "sites": [["Hf", "1a", 0, 0, 0], ["Hf", "2g", 0, 0, 0.2612], ["Fe", "1b", 0, 0, 0.5], ["Ru", "2h", 0.5, 0.5, 0.1286], ["Ru", "2h", 0.5, 0.5, 0.3861]], "relaxed_in": "r²SCAN", "starting_structure": "a calculated one from the Alexandria database"}, "values": {"plasma_frequency_eV": 4.33, "rms_fermi_velocity_1e5_m_per_s": 6.74, "resistivity_times_mean_free_path_1e-16_ohm_m2": 18.7, "lowest_plasma_frequency_eV": 3.95, "highest_plasma_frequency_eV": 4.5, "resistivity_times_mean_free_path_along_best_axis_1e-16_ohm_m2": 17.2, "resistivity_times_mean_free_path_along_worst_axis_1e-16_ohm_m2": 22.9, "spin_polarisation_of_current_percent": 4}, "ground_state": {"method": "r²SCAN", "program": "dft", "energy_above_hull_meV_per_atom": 36, "magnetic_order": "ferromagnetic", "kind_of_order_is_decided_in_this_method": false}, "notes_on_the_results": {"notes": ["The plasma frequency is 4.50 eV in the ab plane and 3.95 along c, with a root mean square of 4.33.", "The resistivity times λ is 17.2 × 10⁻¹⁶ Ω m² in the ab plane and 22.9 along c, with a harmonic mean of 18.7.", "The mean plasma frequency is 3.11 eV for the majority spin and 3.00 eV for the minority spin, which add in squares. In these sums the two spins have 0.15 and 0.11 states per eV and atom, with root-mean-square velocities of 6.39 and 7.19 × 10⁵ m/s. With one relaxation time, the current's spin polarisation is 4%, in favour of the majority spin.", "The remaining notes are on the crystal's structure and ground state.", "The magnetic order is undecided, since the lowest states are too close to rank with confidence."]}, "run_times": {"this_property": ["r²SCAN single point with band energies, 8 runs (8 atoms, 676 k-points, spin-polarised): from 13 s (bands at 72 k-points) to 29 s (bands at 320 k-points) on 16 vCPUs (AMD EPYC), summing to 3.0 min.", "BoltzTraP2, band interpolation and Boltzmann transport, 4 runs (8 atoms): from 10 s (14 bands, 72 irreducible k-points) to 29 s (15 bands, 1,012 irreducible k-points) on 4 vCPUs (AMD EPYC), summing to 69 s.", "Together these used 53 vCPU-minutes."]}}